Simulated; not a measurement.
{"stack_from_the_bottom_up": "Ru(0001) | 7 atomic planes of Ti-terminated TiN(111) | Ru(0001)", "subject": "The electrical resistance and the adhesion of a thin crystalline layer between two conductors, as at the floor of a via in a chip's wiring.", "series": ["Conductors on both sides of 7 atomic planes of Ti-terminated TiN(111) (what changes is the conductor, and with it the match of the lattices)", "Liners between two crystals of Ru(0001) (what changes is the liner, which is one sheet, a film of about 1 nm, or a few such films)"], "method": {"structure": "Plane-wave PAW r²SCAN in our DFT code, at 0 K, with a smooth cutoff centred on 510 eV and no spin–orbit coupling. The slab has 139 atoms and 56 Å², with vacuum beyond it and a dipole correction. Its crystals share one plane lattice, at which each bulk was relaxed along the normal. Each lead's outer planes keep that bulk's spacing, and the upper ones move as one block. The rest was relaxed with 16 k-points in the plane and 0.2 eV of Gaussian smearing, without spin.", "search": "The learned potentials PET-MAD-XS and PET-MAD proposed forms, in 360 relaxations and short anneals. Those varied each crystal's translation and twin, and the number of each lead's atoms at its face (by whole formula units), which come from or go to its bulk. 2 of 2 independent searches ended within 0.01 J/m² of PET-MAD's lowest. r²SCAN relaxed 3 forms, and the lowest that kept both leads' crystals whole is given. The faces, their terminations and orientation, and the repeat were chosen, and not searched. The interfaces were kept sharp, so mixing and reaction weren't tried.", "resistance": "Landauer transmission at zero bias between two semi-infinite perfect crystals, from plane-wave PAW DFT in our DFT code, in r²SCAN, PBEsol and LAK (the meta-GGA of Lebeda, Aschebrock and Kümmel), all on one structure. The junction's potential comes from a slab of 238 atoms, with about 15 Å or more of each crystal, k-points that span 38 Å or more, a Gaussian smearing of 0.1 eV and no search for lower electronic states. Each crystal's potential comes from a bulk run of its own. The plane waves fade out smoothly around 510 eV in r²SCAN, 480 eV in PBEsol and 570 eV in LAK. The conductance per area, G, is averaged over the electrons' energies at 300 K, with the atoms at rest, and is summed over 100 inequivalent k-points in r²SCAN, on a fixed mesh of 14×14. With G₁ and G₂ the perfect crystals' ballistic conductances, the specific resistance is 1/G − (1/G₁ + 1/G₂)/2, a formula that takes the arriving electrons' directions to be randomised. 1 fΩ m² is 10⁻¹⁵ Ω m².", "adhesion": "The work of adhesion parts two materials. A bare lead is left with a perfect, pure face, for which any atoms come from or go to its bulk, and a film stays on its other side. The stack has the same layers from both ends, so only its upper side was parted. Each half keeps the stack's plane lattice, and was shaken and relaxed by r²SCAN, with no search for reconstructions. The energies are single points with 28 k-points and 0.15 eV of smearing, extrapolated to none, each with a search for lower electronic states, which tries other magnetic orders in r²SCAN only. PBEsol and RPBE use r²SCAN's structures, scaled evenly to their own mean volume of the two leads."}, "checks_and_errors": {"resistance": "This method missed its lab check. On sharp joins of 27 pairs of elemental metals, the main method differed from the resistances measured in cold, mostly sputtered multilayers by a factor of 1.8 on average, with 16 too high, and several off by over threefold. A magnet counted by a quarter of the sum of its two spins' resistances. Without the 4 pairs that mix most in those samples the mean factor was 1.6. Where two pairs' measurements differ by over 75%, it ordered them rightly 83% of the time. Through a layer of h-BN it was many orders of magnitude under the one measurement, whose transferred sheet may not have been in clean contact. We found no usable measurement for a conducting liner, a residue or a compound's join. As a second code, SIESTA with TBtrans repeated 88 of our smaller junctions in PBEsol, on the same structures and by the same formula. Of those, 53 had a liner or residue, and 81 were drawn at random. It gave no result on 2 more. It hadn't finished 2 more. Our DFT code's whole resistance differed from SIESTA's by a median 1.9%, and by at most 17%.", "adhesion": "Works of adhesion missed our lab check, on 12 similar pairs, nearly all with Cu. Clean cells at 0 K differed from the measurements, most of which were made hot, by 99% of their size on average (10 too high).", "our_tests_of_these_stacks": "In 12 stacks, longer leads with refined k-points moved the resistance by under 4%, but by 9% through graphene. In eight, denser k-points moved the work by under 1%. Relaxing 4 Å more of each lead moved the work by up to 3%, and the resistance by up to 4% in six joins and by 5, 9 and 21% through three crystalline films. In 11 such stacks drawn at random, a search of twice the effort from another seed found a form over 0.01 J/m² lower once, by 0.08 J/m². The match matters more: Mo(001) | TiN(001) | Mo(001) had about three times the resistance and twice the adhesion with Mo[100] along TiN[110], atom for atom, as with their cube axes aligned, at 8:9 cells.", "limits": "The film has no vacancies or grain boundaries, and its atoms are at rest, so it lacks a real film's own resistivity, and its resistance needn't rise with its thickness. A real liner is often amorphous, off its formula or oxidised. A small repeat has no widely spaced misfit dislocations, and fixes the crystals' orientation and strain."}, "layers_in_r²SCAN": {"lower Ru": {"crystal": "hcp", "surface_cells": 9, "principal_strains_in_the_plane_percent": [-0.8, -0.8], "strain_along_the_normal_percent": 0.4}, "TiN": {"crystal": "rock salt", "surface_cells": 7, "principal_strains_in_the_plane_percent": [1.6, 1.6], "height_from_its_lowest_atom_to_its_highest_A": 7.17, "mean_and_largest_distance_of_an_atom_from_its_crystal's_site_A": [0.04, 0.11], "least_angle_between_its_closest_rows_of_metal_atoms_and_those_of_the_crystal_below_deg": 19}, "upper Ru": {"crystal": "hcp", "surface_cells": 9, "principal_strains_in_the_plane_percent": [-0.8, -0.8], "strain_along_the_normal_percent": 0.4, "least_angle_between_its_closest_rows_of_metal_atoms_and_those_of_the_crystal_below_deg": 19}, "atoms_added_to_the_lower_and_the_upper_lead's_perfect_face": [0, 0]}, "resistance": {"by_method": {"r²SCAN": {"specific_resistance_fOhm_m2": 2.08, "conductance_per_fOhm_m2": 0.3751, "perfect_crystal's_ballistic_conductance_per_fOhm_m2": 1.71, "percent_of_channels_reflected": 78.0, "change_in_the_resistance_on_every_other_k_point_percent": 0.1}, "PBEsol": {"specific_resistance_fOhm_m2": 2.05, "conductance_per_fOhm_m2": 0.3796, "perfect_crystal's_ballistic_conductance_per_fOhm_m2": 1.7, "percent_of_channels_reflected": 77.7, "change_in_the_resistance_on_every_other_k_point_percent": -1.5}, "LAK": {"specific_resistance_fOhm_m2": 2.09, "conductance_per_fOhm_m2": 0.3745, "perfect_crystal's_ballistic_conductance_per_fOhm_m2": 1.72, "percent_of_channels_reflected": 78.2, "change_in_the_resistance_on_every_other_k_point_percent": 1.4}}, "range_across_methods_as_percent_of_their_mean": 2.0, "what_it_adds_to_a_via_of_10_by_10_nm_in_r²SCAN_ohm": 20.8}, "adhesion": {"TiN | upper Ru": {"work_of_adhesion_J_m2": {"r²SCAN": 5.13, "PBEsol": 5.26, "RPBE": 4.38}, "work_functions_of_the_parted_faces_in_r²SCAN_eV": {"lower half": 4.52, "upper half": 4.99}}}, "other_low_forms": [{"r²SCAN_energy_over_the_given_form_J_m2": 0.01, "r²SCAN_specific_resistance_fOhm_m2": 2.04}], "with_copper_for_comparison": {"Cu(111) | 7 atomic planes of Ti-terminated TiN(111) | Cu(111)": {"specific_resistance_fOhm_m2": {"r²SCAN": 3.88, "PBEsol": 3.66, "LAK": 4.08}, "work_of_adhesion_J_m2": {"r²SCAN": 3.7, "PBEsol": 3.89, "RPBE": 3.01}}}, "bonds_and_charges_in_r²SCAN": {"lower Ru | TiN": {"spacing_of_the_two_first_layers_A": 2.24, "their_ranges_of_heights_A": [0.07, 0.01], "pairs_of_the_two_materials": {"Ru-N": {"shortest_A": 3.43}, "Ru-Ti": {"shortest_A": 2.41, "within_3.48_A": {"per_nm2": 48.1, "mean_A": 2.92}}}, "atoms_at_the_interface": {"lower Ru": {"Ru": {"atoms": 9, "mean_bader_charge_e": -0.45}}, "TiN": {"Ti": {"atoms": 7, "mean_bader_charge_e": 1.52}}}}, "TiN | upper Ru": {"spacing_of_the_two_first_layers_A": 2.24, "their_ranges_of_heights_A": [0.01, 0.07], "pairs_of_the_two_materials": {"N-Ru": {"shortest_A": 3.43}, "Ti-Ru": {"shortest_A": 2.42, "within_3.48_A": {"per_nm2": 48.1, "mean_A": 2.92}}}, "atoms_at_the_interface": {"TiN": {"Ti": {"atoms": 7, "mean_bader_charge_e": 1.52}}, "upper Ru": {"Ru": {"atoms": 9, "mean_bader_charge_e": -0.45}}}}, "the leads' deeper relaxed planes": {"lower Ru": {"Ru": {"atoms": 18, "mean_bader_charge_e": 0.01}}, "upper Ru": {"Ru": {"atoms": 18, "mean_bader_charge_e": 0.01}}}, "net_bader_charge_e_per_nm2": {"lower Ru": -7.1, "TiN": 14.3, "upper Ru": -7.1}}, "notes": ["r²SCAN found moments of up to 0.7 μB in the lower half, counting the slab's far faces.", "PBEsol found moments of up to 0.6 μB in the lower half, counting the slab's far faces.", "RPBE found moments of up to 0.6 μB in the lower half, counting the slab's far faces."], "structure": {"about": "The relaxed slab. Its first 18 atoms and its next 18 are perfect crystal, which the lower and the upper lead continue.", "cell_A": [[8.0479, 0.0, 0.0], [-4.024, 6.9697, 0.0], [0.0, 0.0, 42.0]], "atoms_A": [["Ru", 0.0, 0.0, 8.64], ["Ru", -1.341, 2.323, 8.64], ["Ru", -2.683, 4.646, 8.64], ["Ru", 2.683, 0.0, 8.64], ["Ru", 1.341, 2.323, 8.64], ["Ru", 0.0, 4.646, 8.64], ["Ru", 5.365, 0.0, 8.64], ["Ru", 4.024, 2.323, 8.64], ["Ru", 2.683, 4.646, 8.64], ["Ru", -2.683, 6.195, 6.5], ["Ru", 0.0, 1.549, 6.5], ["Ru", -1.341, 3.872, 6.5], ["Ru", 0.0, 6.195, 6.5], ["Ru", 2.683, 1.549, 6.5], ["Ru", 1.341, 3.872, 6.5], ["Ru", 2.683, 6.195, 6.5], ["Ru", 5.365, 1.549, 6.5], ["Ru", 4.024, 3.872, 6.5], ["Ru", 4.624, 3.984, 33.121], ["Ru", 3.283, 6.307, 33.121], ["Ru", 5.965, 1.661, 33.121], ["Ru", -0.741, 3.984, 33.121], ["Ru", -2.082, 6.307, 33.121], ["Ru", 0.6, 1.661, 33.121], ["Ru", 1.941, 3.984, 33.121], ["Ru", 0.6, 6.307, 33.121], ["Ru", 3.283, 1.661, 33.121], ["Ru", 3.283, 4.759, 35.261], ["Ru", 5.965, 0.112, 35.261], ["Ru", 4.624, 2.435, 35.261], ["Ru", -2.082, 4.759, 35.261], ["Ru", 0.6, 0.112, 35.261], ["Ru", -0.741, 2.435, 35.261], ["Ru", 0.6, 4.759, 35.261], ["Ru", 3.283, 0.112, 35.261], ["Ru", 1.941, 2.435, 35.261], ["Ru", -2.7, 6.222, 15.082], ["Ru", 0.021, 1.639, 15.013], ["Ru", -1.422, 3.854, 15.02], ["Ru", 0.0, 6.173, 15.084], ["Ru", 2.711, 1.563, 15.083], ["Ru", 1.331, 3.928, 15.075], ["Ru", 2.74, 6.186, 15.074], ["Ru", 5.429, 1.495, 15.011], ["Ru", 3.989, 3.838, 15.074], ["Ru", 0.009, 0.023, 12.909], ["Ru", -1.34, 2.33, 12.887], ["Ru", -2.694, 4.667, 12.904], ["Ru", 2.686, 0.006, 12.92], ["Ru", 1.362, 2.335, 12.905], ["Ru", -0.016, 4.65, 12.911], ["Ru", 1.339, 6.957, 12.903], ["Ru", 4.038, 2.315, 12.911], ["Ru", 2.685, 4.652, 12.926], ["Ru", -2.68, 6.202, 10.788], ["Ru", 0.009, 1.557, 10.774], ["Ru", -1.348, 3.882, 10.775], ["Ru", -0.001, 6.198, 10.788], ["Ru", 2.686, 1.55, 10.788], ["Ru", 1.341, 3.883, 10.79], ["Ru", 2.69, 6.197, 10.79], ["Ru", 5.365, 1.543, 10.774], ["Ru", 4.02, 3.871, 10.79], ["Ti", 4.447, 4.979, 17.294], ["Ti", 1.558, 5.995, 17.294], ["Ti", 2.711, 0.004, 17.303], ["Ti", -0.182, 0.901, 17.303], ["Ti", 4.937, 2.065, 17.306], ["Ti", 2.123, 2.985, 17.299], ["Ti", -0.646, 4.017, 17.307], ["N", -3.026, 6.635, 18.476], ["N", 6.132, 0.692, 18.439], ["N", 3.274, 1.66, 18.474], ["N", 0.406, 2.626, 18.44], ["N", 5.62, 3.668, 18.442], ["N", 2.711, 4.652, 18.443], ["N", -0.163, 5.659, 18.476], ["Ti", -1.892, 5.315, 19.64], ["Ti", 3.281, 6.312, 19.654], ["Ti", 4.431, 0.334, 19.643], ["Ti", 1.563, 1.338, 19.642], ["Ti", -1.309, 2.326, 19.625], ["Ti", 3.869, 3.325, 19.656], ["Ti", 0.988, 4.318, 19.654], ["N", 2.708, 0.008, 20.889], ["N", -0.166, 0.999, 20.879], ["N", 5.011, 1.997, 20.881], ["N", 2.141, 2.995, 20.882], ["N", -0.734, 3.986, 20.873], ["N", 4.435, 4.984, 20.881], ["N", 1.562, 5.98, 20.881], ["Ti", -0.158, 5.648, 22.122], ["Ti", -3.039, 6.646, 22.108], ["Ti", 6.153, 0.669, 22.107], ["Ti", 3.284, 1.668, 22.137], ["Ti", 0.412, 2.656, 22.12], ["Ti", 5.592, 3.66, 22.119], ["Ti", 2.717, 4.651, 22.107], ["N", 4.402, 0.326, 23.322], ["N", 1.569, 1.367, 23.321], ["N", -1.299, 2.334, 23.286], ["N", 3.891, 3.302, 23.321], ["N", 0.976, 4.327, 23.286], ["N", -1.888, 5.304, 23.287], ["N", 3.286, 6.312, 23.319], ["Ti", 1.55, 5.984, 24.467], ["Ti", -1.406, 6.947, 24.454], ["Ti", -0.15, 1.011, 24.465], ["Ti", 5.087, 1.931, 24.456], ["Ti", 2.157, 3.091, 24.458], ["Ti", -0.737, 3.988, 24.459], ["Ti", 4.437, 4.968, 24.467], ["Ru", 3.233, 4.77, 26.686], ["Ru", 6.006, 0.148, 26.687], ["Ru", 4.561, 2.49, 26.747], ["Ru", -2.076, 4.782, 26.677], ["Ru", 0.617, 0.057, 26.687], ["Ru", -0.767, 2.424, 26.68], ["Ru", 0.624, 4.737, 26.679], ["Ru", 3.366, 0.131, 26.747], ["Ru", 1.922, 2.348, 26.745], ["Ru", 4.63, 3.998, 28.857], ["Ru", 3.284, 6.303, 28.835], ["Ru", 5.954, 1.671, 28.851], ["Ru", -0.74, 3.979, 28.841], ["Ru", -2.064, 6.305, 28.85], ["Ru", 0.582, 1.651, 28.857], ["Ru", 1.937, 3.963, 28.851], ["Ru", 0.615, 6.289, 28.858], ["Ru", 3.284, 1.655, 28.875], ["Ru", 3.277, 4.757, 30.97], ["Ru", 5.971, 0.114, 30.971], ["Ru", 4.625, 2.442, 30.987], ["Ru", -2.079, 4.756, 30.973], ["Ru", 0.603, 0.102, 30.971], ["Ru", -0.743, 2.435, 30.974], ["Ru", 0.6, 4.752, 30.973], ["Ru", 3.291, 0.103, 30.987], ["Ru", 1.934, 2.428, 30.986]]}, "run_times": ["r²SCAN relaxation of a bulk crystal, in our DFT code, 2 runs (2 atoms): 5 to 8 s each on 8 vCPUs (AMD EPYC).", "r²SCAN relaxation of the bulk crystals on their common plane lattice, in our DFT code (2 atoms): 20 s on 16 vCPUs (AMD EPYC).", "search for the stack's forms with the learned potentials PET-MAD-XS and PET-MAD, 2 runs (139 atoms): 571 to 807 s each on 16 vCPUs (AMD EPYC).", "r²SCAN relaxation of the stack, in our DFT code, 3 runs (139 atoms): 26 to 28 s each on one H200.", "r²SCAN single point, in our DFT code, 5 runs (45 to 139 atoms): 26 to 158 s each on one H200.", "r²SCAN relaxation of one of the parted halves, in our DFT code, 3 runs (45 to 94 atoms): 13 to 32 s each on one H200.", "PBEsol relaxation of a bulk crystal, in our DFT code (2 atoms): 10 s on 8 vCPUs (AMD EPYC).", "PBEsol single point, in our DFT code, 3 runs (45 to 139 atoms): 15 to 61 s each on one H200.", "RPBE relaxation of a bulk crystal, in our DFT code (2 atoms): 10 s on 8 vCPUs (AMD EPYC).", "RPBE single point, in our DFT code, 3 runs (45 to 139 atoms): 15 to 40 s each on one H200.", "r²SCAN transmission in our DFT code, 2 runs (238 atoms): 115 to 120 s each on one H200.", "PBEsol transmission in our DFT code (238 atoms): 110 s on one H200.", "LAK transmission in our DFT code (238 atoms): 153 s on one H200."]}